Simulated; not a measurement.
{"formula": "Y4Te3Se", "space_group": "R-3m", "property": "Bader charges", "method": {"name": "r²SCAN+rVV10, with Bader's analysis of the density", "program": "our DFT code", "known_error": "In our tests on over 100 crystals, our DFT code's and VASP's mean charges of an element differed by 0.01 e in the median, and by about 0.3 e at most, in perchlorates, where our DFT code's match a calculation with all the electrons."}, "notes": ["Sites are numbered by element in the order of the structure's list, and are given only where an element's atoms differ by 0.05 e or more.", "A Bader charge is not an oxidation state: in a salt it's usually smaller, and in an alloy it also counts how the atoms share the space.", "Our own script averages the atoms' charges, and gives any maximum of the density on a bond between two like atoms of a non-metal or metalloid to those atoms.", "Electrons between the atoms, as in an electride, count as an atom's unless the density has a maximum there.", "The values leave out spin–orbit coupling."], "structure": {"cell": {"a": 4.261, "c": 42.146}, "sites": [["Y", "6c", 0, 0, 0.1321], ["Y", "6c", 0, 0, 0.3746], ["Te", "3a", 0, 0, 0], ["Te", "6c", 0, 0, 0.2471], ["Se", "3b", 0, 0, 0.5]], "relaxed_in": "r²SCAN+rVV10", "starting_structure": "a calculated one from the Alexandria database"}, "values": {"mean_charges_e": {"Y": 1.63, "Te": -1.58, "Se": -1.79}, "charges_of_unlike_sites_e": {"Te1": -1.7, "Te2": -1.52}, "mean_basin_volumes_Å3": {"Y": 17.0, "Te": 40.2, "Se": 32.1}}, "ground_state": {"method": "r²SCAN+rVV10", "program": "our DFT code", "energy_above_hull_meV_per_atom": 45, "magnetic_order": "none"}, "run_times": {"this_property": ["Our DFT code, r²SCAN+rVV10 single point with Bader charges (8 atoms, 432 k-points): 30 s on 4 vCPUs (Intel Xeon)."]}}